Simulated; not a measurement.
{"formula": "CuZn2GaSe4", "space_group": "I-42m", "property": "refractive index and optical absorption", "method": {"name": "r²SCAN by independent particles, moved to HSE06's gap, without excitons, local fields, phonons or spin–orbit coupling", "program": "dft", "known_error": "In our tests on 54 crystals with direct gaps over 1.2 eV, it missed the refractive index measured below the gap by 3% on average, while Abbe numbers were about a quarter too high, and absorption near the edge was often only half the measured."}, "notes": ["The onsets share the error of HSE06's gap. In our tests on 80 compounds of Cu or Ag, HSE06 missed the measured gap by 0.35 eV on average, and was usually too narrow.", "The remaining notes are on the crystal's structure and ground state.", "r²SCAN puts Cu's and Ag's filled d levels too high, so such a compound's gap is typically 0.6 to 1.1 eV too narrow, and can close."], "caution": "Some of these results are doubtful; see the notes after them.", "values": {"refractive_index_at_long_wavelengths": 2.62, "electronic_permittivity": 6.87, "refractive_index_at_589_nm": 2.91, "refractive_index_at_589_nm_by_polarisation": {"across c": 2.94, "along c": 2.86}, "birefringence_at_long_wavelengths": 0.026, "birefringence_at_589_nm": 0.072, "abbe_number": null, "onset_of_direct_absorption_at_1_per_μm_eV": 1.88, "onset_above_band_gap_eV": 0.07, "onset_of_direct_absorption_at_10_per_μm_eV": 3.03, "direct_absorption_at_589_nm_per_μm": 3.4, "efficiency_of_an_ideal_solar_cell_0.5_μm_thick_by_direct_absorption_percent": 24.4}, "structure": {"cell": {"a": 5.64, "c": 11.201}, "sites": [["Cu", "2a", 0, 0, 0], ["Zn", "4d", 0, 0.5, 0.25], ["Ga", "2b", 0, 0, 0.5], ["Se", "8i", 0.2492, 0.2492, 0.1225]], "relaxed_in": "r²SCAN", "starting_structure": "a calculated one from the Materials Project"}, "ground_state": {"method": "r²SCAN", "program": "dft", "energy_above_hull_meV_per_atom": 4, "magnetic_order": "none"}, "notes_on_the_results": {"notes": ["Every transition is moved up by 0.76 eV, which makes the least direct gap 1.80 eV, as in HSE06. That is also its band gap.", "The transition across r²SCAN's least direct gap, at Γ, is allowed: its Kane energy 2|p|²/m is 2.5 eV, as a mean over polarisations (0.00 across c and 7.4 along c). Another strong transition lies only 0.07 eV higher, and isn't counted.", "The polarisations' onsets lie close together: their spread, from where one reaches 1 per μm to where all do, is 0.07 eV.", "Up to 9 eV, the mean ε₂, smoothed, has peaks of 6.6 at 3.4 eV, 8.6 at 5.4 eV and 12 at 7.1 eV.", "Light of 589 nm lies above the direct gap, so the index there is the real part of a complex one, which we haven't tested and which can change fast with the wavelength. The mean index rises by 0.0382 from 656 to 486 nm, for an Abbe number of 50.1, which doesn't count, since the crystal absorbs at or near those wavelengths.", "Sunlight (AM1.5G) offers 19.6 mA/cm² above the band gap of 1.80 eV, of which a film 500 nm thick on a mirror, with no reflection at its front, absorbs 17.7. With only the radiative loss of a perfect absorber with that gap, a film's efficiency would be 24.4%."]}, "run_times": {"this_property": ["HSE06 single point (8 atoms, 75 k-points): 38 s on 16 vCPUs (AMD EPYC).", "r²SCAN single point with independent-particle optics, 2 runs (8 atoms, 5×5×5 k-mesh): 16 s (1 k-point for the optics, 13 empty bands) and 2.0 min (34 empty bands) on 4 vCPUs (AMD EPYC).", "Together these used 19 vCPU-minutes."]}}